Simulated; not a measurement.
{"formula": "BiAsSe3", "space_group": "R3m", "property": "Seebeck coefficient against doping and temperature", "of": {"carriers": "electrons"}, "method": {"name": "Boltzmann equation at a constant relaxation time, on HSE06's bands with spin–orbit coupling, as our own script fitted them to its levels and r²SCAN's", "program": "The DFT code and BoltzTraP2 26.3.1", "known_error": "In our tests on 16 doped crystals with gaps under 1 eV in r²SCAN, it missed 66 measured coefficients by 20 μV/K in the median, and nine in ten by under 70. Our checks add no k-points between the lines that a note describes, so a value can occasionally be off by several times what they show, above all where many bands cross near an edge, as in a supercell."}, "notes": ["The undoped values hang on the gap, and the coefficient above all on the assumption that electrons and holes have the same relaxation time. At 300 K they hold only for a perfect crystal, since a real one's defects can outnumber so few carriers.", "Each mass is that of one parabolic band with as many electrons and the same conductivity or Seebeck coefficient. Those are of the electrons alone, and count the undoped crystal's own among them.", "The values without an axis are for grains of all orientations side by side.", "While one sign of carrier conducts, the coefficient depends on how the relaxation time changes with energy, and not on its length. The second set of values has scattering in proportion to the density of states, which in doped crystals missed measurements by more, nearly always falling short, and sometimes had the wrong sign.", "Doping only moves the Fermi level in the static crystal's bands, which is crude at 10²¹ per cm³. Phonon drag and polarons are left out, and whether the crystal can be so doped or so heated isn't calculated.", "The remaining notes are on the crystal's structure and ground state.", "The ground state's two gaps alone don't show whether spin–orbit coupling has inverted the bands.", "Without spin–orbit coupling, the gap in r²SCAN+rVV10 of a compound of Pb, Bi or Po can be far wider than the real one, as it is in PbTe and Bi₂Te₃.", "With spin–orbit coupling a gap in r²SCAN+rVV10 is usually too narrow, unless the bands are inverted, so it needn't be nearer the real one than the gap without."], "caution": "Some of these results are doubtful; see the notes after them.", "values": {"net_doping_per_cm3": [1e+18, 1e+19, 1e+20, 1e+21], "seebeck_coefficient_microvolt_per_K": {"300 K": [-297, -123, -52, null], "600 K": [-360, -213, -102, null], "900 K": [-138, -258, -150, null]}, "seebeck_coefficient_with_scattering_by_density_of_states_microvolt_per_K": {"300 K": [-256, -76, 14, null], "600 K": [-319, -137, -9, null], "900 K": [-258, -182, -40, null]}, "seebeck_coefficient_by_axis_microvolt_per_K": {"a": {"300 K": [-302, -126, -53, null], "600 K": [-370, -217, -103, null], "900 K": [-175, -265, -148, null]}, "c": {"300 K": [null, -95, -29, null], "600 K": [-284, -173, -90, null], "900 K": [102, -188, -174, null]}}, "conductivity_over_relaxation_time_1e18_per_ohm_m_s": {"300 K": [0.13, 1.3, 9.1, null], "600 K": [0.13, 1.2, 8.7, null], "900 K": [0.44, 1.1, 8.2, null]}, "conductivity_over_relaxation_time_by_axis_1e18_per_ohm_m_s": {"a": {"300 K": [0.16, 1.7, 13, null], "600 K": [0.17, 1.6, 12, null], "900 K": [0.58, 1.5, 11, null]}, "c": {"300 K": [null, 0.45, 1.7, null], "600 K": [0.045, 0.35, 1.7, null], "900 K": [0.17, 0.31, 1.8, null]}}, "undoped_seebeck_coefficient_microvolt_per_K": {"300 K": -236, "600 K": -115, "900 K": -81}, "undoped_seebeck_coefficient_with_scattering_by_density_of_states_microvolt_per_K": {"300 K": -660, "600 K": -388, "900 K": -263}, "undoped_seebeck_coefficient_by_axis_microvolt_per_K": {"a": {"300 K": -291, "600 K": -163, "900 K": -124}, "c": {"300 K": null, "600 K": 141, "900 K": 174}}, "undoped_conductivity_over_relaxation_time_1e18_per_ohm_m_s": {"300 K": 0.00016, "600 K": 0.046, "900 K": 0.41}, "undoped_conductivity_over_relaxation_time_by_axis_1e18_per_ohm_m_s": {"a": {"300 K": 0.00019, "600 K": 0.058, "900 K": 0.53}, "c": {"300 K": 8.6e-05, "600 K": 0.021, "900 K": 0.18}}, "undoped_carriers_of_each_sign_per_cm3": {"300 K": 810000000000000.0, "600 K": 2.6e+17, "900 K": 2.7e+18}, "fermi_level_above_the_conduction_band_bottom_eV": {"300 K": [-0.03, 0.06, 0.27, null], "600 K": [-0.11, 0.03, 0.24, null], "900 K": [-0.13, -0.03, 0.21, null]}, "conductivity_mass_in_electron_masses": {"300 K": [0.22, 0.22, 0.31, null], "600 K": [0.24, 0.24, 0.32, null], "900 K": [0.27, 0.28, 0.35, null]}, "seebeck_mass_in_electron_masses": {"300 K": [0.21, 0.22, 0.37, null], "600 K": [0.24, 0.25, 0.4, null], "900 K": [0.3, 0.31, 0.44, null]}, "highest_power_factor_over_relaxation_time_1e10_W_per_m_K2_s": {"300 K": 3.3, "600 K": 13, "900 K": 33}, "doping_at_that_power_factor_per_cm3": {"300 K": 2e+20, "600 K": 5e+20, "900 K": 6e+20}, "seebeck_coefficient_at_that_power_factor_microvolt_per_K": {"300 K": -48, "600 K": -63, "900 K": -95}, "with_a_coefficient_of_at_least_100_microvolt_per_K": {"highest_power_factor_over_relaxation_time_1e10_W_per_m_K2_s": {"300 K": 1.9, "600 K": 9.1, "900 K": 29}, "doping_at_that_power_factor_per_cm3": {"300 K": 1e+19, "600 K": 1e+20, "900 K": 4e+20}, "seebeck_coefficient_at_that_power_factor_microvolt_per_K": {"300 K": -125, "600 K": -101, "900 K": -101}}, "gap_of_these_bands_eV": 0.46}, "structure": {"cell": {"a": 3.954, "c": 28.77}, "sites": [["Bi", "3a", 0, 0, 0], ["As", "3a", 0, 0, 0.2044], ["Se", "3a", 0, 0, 0.3912], ["Se", "3a", 0, 0, 0.5966], ["Se", "3a", 0, 0, 0.8237]], "relaxed_in": "r²SCAN+rVV10", "starting_structure": "a calculated one, made by putting other elements into a structure from the Materials Project or the Crystallography Open Database and relaxing it with the learned potential PET-OMat"}, "ground_state": {"method": "r²SCAN+rVV10", "program": "dft", "energy_above_hull_meV_per_atom": 53, "magnetic_order": "none"}, "notes_on_the_results": {"notes": ["The bands are r²SCAN's, corrected by a fit to HSE06's own levels at 41 k-points. Near the edges the fit misses a point that is left out of it by about 2 meV, on average.", "The bands have a gap of 0.46 eV, against a gap of 0.32 eV in r²SCAN with spin–orbit coupling.", "Within 0.3 eV of their bottom, the conduction bands have minima at a point near k = (0.01, 0.01, 0) (one valley, in one spin–orbit branch). Here k is in the reciprocal axes of the conventional cell. Valleys with a barrier of under 15 meV between them count as one. Where the coupling parts the spins, a valley that is named for a point may lie beside it. Where two bands cross, the interpolation can make the crossing look like a valley.", "The sums count the calculated bands' states within 1.2 eV of the band edges, with BoltzTraP2's limit on the Fermi function's argument (fd._FD_XMAX) set to 60. For the second set, our script finds the mean squared velocity at each energy in bins of 0.005 meV, on up to eight randomly shifted k-meshes.", "BoltzTraP2 interpolated the bands from 1,600 k-points that symmetry leaves distinct, and misses further points near the edges by about 2 meV. The crystal's lattice planes lie up to 9.6 Å apart, so each k-point near a band edge was put on a line of 16 across the zone, at right angles to those planes. As a check, the sums were repeated with lines of half as many, and with a Fourier series that is smoother from one line to the next, each time with other random shifts. That changes the given tables of Seebeck coefficients and conductivities by 5% or less, with a coefficient's size taken as at least 86 μV/K and at most 500. Any that it changes by over 5%, or doesn't give, is null, as is an axis's coefficient wherever its conductivity is. So is any mass or power factor that rests on one, or itself changes by over 10%, or whose best doping isn't settled.", "The undoped crystal's own electrons and holes change the coefficient by 10 μV/K or more up to 10¹⁸ per cm³ at 600 K and up to 10¹⁹ at 900 K, and the second set's often at heavier doping and lower temperature too. Those values hang on the gap, and on giving electrons and holes the same relaxation time.", "A Seebeck coefficient is also null where the Fermi level would lie over 0.5 eV beyond the gap, which wasn't calculated.", "The highest power factor is sought among the dopings of 10¹⁷ to 10²¹ per cm³ that give the coefficient the carriers' own sign, and leave the Fermi level within 0.5 eV of the gap. At 600 and 900 K it is still rising at one of those limits. At 300, 600 and 900 K its coefficient is under 100 μV/K in size, so the carriers' own conduction of heat would leave a poor thermoelectric."]}, "run_times": {"this_property": ["r²SCAN single point (5 atoms, 100 k-points): 7 s on 4 vCPUs (Intel Xeon Platinum 8259CL).", "r²SCAN single point (5 atoms, 392 k-points): 14 s on 4 vCPUs (AMD EPYC).", "r²SCAN single point with band energies, 2 runs (5 atoms, 242 k-points): 11 s (bands at 15 k-points) and 18 s (bands at 104 k-points) on 4 vCPUs (AMD EPYC).", "r²SCAN+SOC single point with band energies, 3 runs (5 atoms, 169 k-points): from 12 s (bands at 48 k-points) to 23 s (bands at 145 k-points) on 16 vCPUs (AMD EPYC), summing to 52 s.", "r²SCAN+SOC single point with band energies, 3 runs (5 atoms, 169 k-points): from 18 s (bands at 8 k-points) to 21 s (bands at 16 k-points) on 4 vCPUs (AMD EPYC), summing to 57 s.", "Gaussian-process model of a hybrid's correction to the bands, 3 runs: 1 to 2 s each on 4 vCPUs (AMD EPYC), summing to 5 s.", "HSE06+SOC single point with band energies, 2 runs (5 atoms, 49 k-points, light settings): 1.8 min (bands at 15 k-points) and 2.6 min (bands at 18 k-points) on 16 vCPUs (AMD EPYC).", "r²SCAN+SOC single point with band energies, 8 runs (5 atoms, 169 k-points): from 43 s to 70 s (both of those: bands at 161 k-points) on 16 vCPUs (Intel Xeon), summing to 7.2 min.", "BoltzTraP2, band interpolation and Boltzmann transport, 3 runs (5 atoms, 10 bands): from 73 s to 2.3 min (both of those: 1,600 irreducible k-points) on 4 vCPUs (AMD EPYC), summing to 5.0 min.", "BoltzTraP2, band interpolation and search for valleys (5 atoms, 10 bands, 317 irreducible k-points): 27 s on 4 vCPUs (AMD EPYC).", "Together these used 3.8 vCPU-hours."]}}